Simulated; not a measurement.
{"formula": "Li4TaO4", "space_group": "I4/m", "property": "relaxed structure and formation energy", "method": {"name": "r²SCAN", "program": "our DFT code", "known_error": "On oxides and halides in our tests, it missed measured formation enthalpies by 0.07 eV per atom and volumes by 1% on average. Its competing phases and elements may have used one too. Put on one zero, their energies agreed within 0.13 meV per atom in nine of ten, but about one magnetic run in fifty ended in another state."}, "notes": ["A learned potential took the relaxation's first steps, and DFT finished it. No distortion of lower symmetry was looked for, except any that an order of spins or orbitals brings, so the crystal may be unstable against one.", "The values with spin–orbit coupling rest on a further run, with no atom moved. All the others leave it out.", "The hull is built from a list of measured and predicted phases of these elements, in the same method. Most of those were relaxed by a learned potential and then loosely by DFT, which in a few left the potential's cell as it was.", "In our tests the cohesive energies of 22 transition metals missed by 0.4 eV per atom on average, and a compound carries its elements' errors in proportion.", "The states at the Fermi level are averaged over about 0.1 eV.", "The formation energy is relative to bcc Li, bcc Ta and O₂ molecules.", "Our list of phases has no other structure of this formula, so none was compared."], "values": {"formation_energy_eV_per_atom": -2.369, "energy_above_hull_meV_per_atom": 105, "cohesive_energy_eV_per_atom": 5.22, "band_gap_eV": 0.0, "states_at_fermi_level_per_eV_per_atom": 0.03, "unenhanced_sommerfeld_coefficient_mJ_per_K2_per_mol_of_atoms": 0.07, "density_g_per_cm3": 4.77, "volume_Å3_per_atom": 10.56, "magnetic_order": "none", "formation_energy_with_spin_orbit_eV_per_atom": -2.368, "band_gap_with_spin_orbit_eV": 0.0, "states_at_fermi_level_with_spin_orbit_per_eV_per_atom": 0.03, "dimensions_of_bonding": 3, "is_polar": false, "nearest_neighbours_Å": {"Li–O": 1.92, "Ta–O": 1.94}, "neighbours": {"Li": "4 O (2 at 1.92, 1 at 1.95 and 1 at 2.05 Å) [LiO₄, with angles of 86, 102, 115 and 120°]", "Ta": "4 O at 1.94 Å, 4 Li at 2.83 Å and 2 Ta at 3.24 Å [TaO₄ square]", "O": "4 Li (2 at 1.92, 1 at 1.95 and 1 at 2.05 Å) and 1 Ta at 1.94 Å"}, "shortest_distances_of_other_pairs_Å": {"Li–Li": 2.51}, "lowest_mixture_of_other_formulas": [{"formula": "Li8Ta2O9", "space_group": "P-1", "share_of_atoms": 0.844, "formation_energy_eV_per_atom": -2.616, "structure_is_by_analogy": true}, {"formula": "Li2O", "space_group": "Fm-3m", "share_of_atoms": 0.133, "formation_energy_eV_per_atom": -1.982, "structure_is_from": "the Materials Project"}, {"formula": "Ta", "space_group": "P-42_1m", "share_of_atoms": 0.022, "formation_energy_eV_per_atom": -0.01, "lies_below_the_elements_reference": true, "structure_is_from": "the Materials Project"}], "energy_above_that_mixture_meV_per_atom": 105}, "structure": {"cell": {"a": 7.655, "c": 3.242}, "sites": [["Li", "8h", 0.157, 0.3344, 0], ["Ta", "2a", 0, 0, 0], ["O", "8h", 0.0793, 0.7594, 0]], "relaxed_in": "r²SCAN", "before_relaxation": {"source": "a calculated one from the Alexandria database", "space_group": "I4/m", "cell": {"a": 7.762, "c": 3.3}, "sites": [["Li", "8h", 0.1578, 0.3342, 0], ["Ta", "2a", 0, 0, 0], ["O", "8h", 0.0785, 0.7603, 0]]}}, "repeats": [{"of": "relaxation and ground state", "report": ["VASP relaxed Li₄TaO₄ again in r²SCAN, from our DFT code's structure but with its own starting spins, with VASP's own PAW files and energies of the elements. Our DFT code's values are in brackets.", "It has space group I4/m, with a = 7.670 Å (7.655 Å), c = 3.242 Å (3.242 Å), and no atom shifted by more than 0.003 Å within the cell.", "Formation energy: −2.374 eV per atom (−2.369).", "Volume: 10.59 Å³ per atom (10.56).", "Gap: 0.00 eV (0.00)."], "run_times": {"this_calculation": ["The learned potential PET-OMat, finite-difference Hessian to precondition DFT's relaxation, 2 runs (9 atoms): 9 to 12 s each on 4 vCPUs (AMD EPYC)."]}}], "notes_on_the_results": {"notes": ["No lower state came from starting with parallel spins."]}, "run_times": {"relaxation_and_ground_state": ["The learned potential PET-MAD, first guess at the structure, which DFT may not use (9 atoms): 12 s on 4 vCPUs (AMD EPYC).", "Our DFT code, r²SCAN single point, 5 runs (9 atoms): from 5 s (375 k-points, light settings) to 12 s (1,029 k-points) on 4 vCPUs (AMD EPYC), summing to 38 s.", "Our DFT code, r²SCAN relaxation (9 atoms, 375 k-points, 6 steps): 6 s on 16 vCPUs (AMD EPYC).", "Our DFT code, r²SCAN single point with band energies (9 atoms, 648 k-points, bands at 317 k-points): 7 s on 16 vCPUs (AMD EPYC).", "Our DFT code, r²SCAN single point with density of states (9 atoms, 192 k-points, 1,536-point k-mesh for the density of states): 8 s on 4 vCPUs (AMD EPYC).", "Our DFT code, r²SCAN+SOC single point with density of states (9 atoms, 192 k-points, 1,536-point k-mesh for the density of states): 11 s on 16 vCPUs (AMD EPYC).", "Together these used 10 vCPU-minutes."]}}